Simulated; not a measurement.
{"property": "migration barrier of a dopant or an impurity", "host": "Rh", "host_structure": "fcc", "guest": "Cr", "defect": "Cr on a site of Rh, paired with a vacancy of Rh", "definition": "The highest point of the lowest path that was found on which the guest can travel without end in at least one direction, counted from the defect's lowest form (a form is a relaxed local minimum). As for diffusion in equilibrium, the path needn't pass through that form, though a guest that starts there has to get out of it first. Only paths on which the vacancy stays within 3.9 Å of the guest's site count, so the path has any way that the vacancy needs round the guest as well as their exchange. It leaves out the energy to form the vacancy.", "method": "Plane-wave PAW DFT in our DFT code, on the host's r²SCAN lattice, with the supercell fixed and all atoms free. Forms were relaxed from many starts and joined by climbing-image elastic bands, in r²SCAN at 420 eV, in 108 sites with 2×2×2 k-points. In all it took 8 relaxations and 9 bands in r²SCAN. r²SCAN's barrier is from single points on the deciding structures, at 520 eV with 4×4×4 k-points. The moments were free, from one start in which none was reversed. There is no zero-point, thermal, spin–orbit or added dispersion term.", "known_errors": "r²SCAN missed 10 measured activation energies of solutes in Cu and Al by 0.23 eV on average (at worst 0.56 too low). No other host was checked. The search can miss a lower form or path. A second one, with other random starts and twice the effort, moved 3 of 97 barriers by over 0.1 eV. VASP, on the same structures, came within 0.02 eV of 18 r²SCAN barriers of closed-shell defects in hosts with a gap, on average, and 0.11 at worst.", "migration_barrier_eV": {"r2SCAN": 1.71}, "r2SCAN_barrier_is_for_travel": "in all three dimensions", "highest_hop_in_which_the_guest_moves": {"top_over_the_lowest_form_eV": {"r2SCAN": 1.22}, "top_over_its_own_lower_end_in_r2SCAN_as_relaxed_eV": 1.21}, "diffusion_by_thermal_vacancies": {"about": "The activation energy is the formation energy, less the binding (positive if they attract), plus the migration barrier, all in r²SCAN.", "r2SCAN_vacancy_formation_eV": 1.81, "r2SCAN_binding_of_the_lowest_pair_eV": -0.07, "r2SCAN_activation_energy_eV": 3.59}, "directions": {"about": "These are r²SCAN's as relaxed, and those by extent count from form A. Directions and planes are in the conventional cell, and stand for their equivalents, which together may span more dimensions than one path does. All but the lowest had a lighter search, and so are upper bounds.", "r2SCAN_barriers_by_extent_of_travel_eV": {"in all three dimensions": 1.62}}, "path": {"about": "Structures and energies here are r²SCAN's as relaxed, before the final single points, and energies count from form A. A letter stands for all of a form's copies by symmetry, and a hop may be taken either way. Up to five of the lowest forms are listed, with those on the path. Other atoms than those named may lie well off their sites.", "forms": {"A": {"r2SCAN_energy_eV": 0.0, "is": "Cr on a site of Rh, with a site of Rh empty 2.7 Å from its own. Nearest to the guest are 11 Rh at 2.63 to 2.72 Å."}, "B": {"r2SCAN_energy_eV": 0.01, "is": "Cr on a site of Rh, with a site of Rh empty 3.8 Å from its own. Nearest to the guest are 12 Rh at 2.66 to 2.68 Å."}}, "hops": [{"hop": 1, "between": ["A", "A"], "largest_moves": "Rh by 2.6 Å", "r2SCAN_energies_along_it_eV": [0.0, 0.37, 1.29, 1.62, 1.4, 0.81, 0.24, 0.0], "is_the_highest": true}, {"hop": 2, "between": ["A", "A"], "largest_moves": "Cr by 2.6 Å", "r2SCAN_energies_along_it_eV": [0.0, 0.3, 0.99, 1.21, 0.99, 0.29, 0.0]}], "a_sequence_of_hops_that_repeats": [1, 2], "at_the_highest_saddle": "Nearest to the guest are 11 Rh at 2.35 to 2.83 Å."}, "r2SCAN_as_relaxed_by_sites_in_the_supercell_eV": {"108": 1.62}, "structures": {"about": "The cells are the host's r²SCAN ones. The atoms are those within 4.5 Å of the guest, in Å from it, as r²SCAN relaxed them. The saddle needn't lie beside the lowest form.", "space_group": "Fm-3m (225)", "conventional_cell_ang": [[3.8, 0.0, 0.0], [0.0, 3.8, 0.0], [0.0, 0.0, 3.8]], "supercell_ang": [[0.0, 0.0, 11.4], [11.4, 0.0, 0.0], [0.0, 11.4, 0.0]], "lowest_form": ["Cr 0.00 0.00 0.00", "Rh 0.00 1.85 1.86", "Rh 1.85 -0.01 1.86", "Rh -0.01 1.85 -1.87", "Rh 1.85 -0.01 -1.87", "Rh -1.90 1.85 0.00", "Rh 1.85 -1.90 0.00", "Rh -1.92 -0.04 1.88", "Rh -1.92 -0.04 -1.88", "Rh -0.04 -1.92 1.88", "Rh -0.04 -1.92 -1.88", "Rh -1.92 -1.92 0.00", "Rh -0.01 3.73 0.00", "Rh 3.73 -0.01 0.00", "Rh -0.03 -0.04 3.79", "Rh -0.03 -0.04 -3.79", "Rh -3.83 -0.04 0.00", "Rh -0.03 -3.83 0.00"], "highest_saddle": ["Cr 0.00 0.00 0.00", "Rh 0.91 1.97 0.91", "Rh -1.85 -1.73 0.05", "Rh 0.05 -1.73 -1.85", "Rh -1.83 0.17 -1.83", "Rh 0.04 -1.72 1.95", "Rh 1.95 -1.72 0.04", "Rh -1.80 0.20 1.95", "Rh 1.95 0.20 -1.80", "Rh -1.75 2.06 0.10", "Rh 0.10 2.06 -1.75", "Rh 2.00 0.05 2.00", "Rh 0.06 -3.63 0.06", "Rh -3.73 0.18 0.06", "Rh 0.06 0.18 -3.73", "Rh 0.05 0.19 3.83", "Rh 3.83 0.19 0.05", "Rh 0.03 4.10 0.02", "Rh -1.85 -3.63 -1.85"]}, "warnings_in_any_run_including_those_set_aside": {"cutoff_below_recommended": "The cutoff of 420 eV is below the recommended 500 eV.", "cancelled_moments": "The cell lost its initial net magnetic moment because other atoms' moments oppose the ones you set."}, "run_times": ["a stretch of the search, which is many r²SCAN relaxations and elastic bands, in our DFT code, 2 runs (107 atoms): 4,104 to 6,594 s each on 32 vCPUs (AMD EPYC).", "r²SCAN single point, at the higher cutoff and on the finer mesh, in our DFT code, 4 runs (107 atoms): 860 to 941 s each on 16 vCPUs (AMD EPYC).", "r²SCAN single point, at the higher cutoff and on the finer mesh, in our DFT code, 4 runs (107 atoms): 502 to 583 s each on 32 vCPUs (AMD EPYC).", "r²SCAN relaxation and single point of a cell without the pair, in our DFT code, 3 runs (107 to 108 atoms): 448 to 965 s each on 16 vCPUs (AMD EPYC).", "r²SCAN relaxation and single point of a cell without the pair, in our DFT code (108 atoms): 730 s on 32 vCPUs (AMD EPYC)."]}